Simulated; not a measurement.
{"formula": "CuGaTe0.75S1.25", "space_group": "I-42d", "property": "random alloy", "of": {"alloy": "CuGa(Te1-xSx)2", "x": 0.625}, "method": {"name": "r²SCAN+rVV10 on a special quasirandom cell of 96 atoms, at 0 K and without the entropy of mixing; the gap is HSE06's without spin–orbit coupling, self-consistent on one k-point, plus what a dense mesh adds in the end members, and with degenerate band edges averaged", "program": "The DFT code, and icet 4.0 for the arrangement", "known_error": "In our tests on 14 alloys of tetrahedral semiconductors, the gap (with spin–orbit coupling, where that was calculated) was on average 0.2 eV narrower than the measured one (mostly at low temperature)."}, "notes": ["The distances are means over each shared site's 4 nearest atoms.", "The formation energy is relative to fcc Cu, α-Ga, trigonal Te and orthorhombic S₈."], "caution": "Some of these results are doubtful; see the notes after them.", "structure": {"cell": {"a": 5.563, "c": 11.022}, "sites": [["Cu", "4a", 0, 0, 0], ["Ga", "4b", 0, 0, 0.5], [{"Te": 0.375, "S": 0.625}, "8d", 0.245, 0.25, 0.125]], "relaxed_in": "r²SCAN+rVV10", "starting_structure": "one between the relaxed CuGaTe2 and CuGaS2, both begun in the structure of CuGaTe2, which is a calculated one from the Materials Project"}, "values": {"band_gap_eV": 1.5, "band_gap_with_spin_orbit_eV": 1.44, "gap_type": null, "bowing_at_this_x_eV": null, "end_members_gaps_in_this_structure_eV": {"CuGaTe2": 1.39, "CuGaS2": 2.2}, "mixing_energy_meV_per_atom": 51.1, "interaction_parameter_eV_per_shared_site": 0.436, "formation_energy_eV_per_atom": -0.514, "density_g_per_cm3": 5.24, "volume_Å3_per_atom": 21.32, "volume_above_vegards_law_percent": 0.0, "mean_nearest_neighbour_distances_Å": {"Cu–Te": 2.55, "Cu–S": 2.31, "Ga–Te": 2.58, "Ga–S": 2.33}}, "ground_state": {"method": "r²SCAN+rVV10", "program": "dft", "energy_above_hull_meV_per_atom": 51}, "notes_on_the_results": {"notes": ["The valence top has only 47% of its weight at Γ, unlike an end member's, so the gap counts as neither direct nor indirect. It may be narrower in a larger cell.", "The gap with spin–orbit coupling is HSE06's, less the 0.06 eV that the coupling takes from r²SCAN+rVV10's gap in this cell.", "The bowing has no value, since a band edge is unlike the end members'. Taken as they stand, the gaps would give 1.69 eV.", "The structure is the supercell's average, in CuGaTe2's symmetry, and the atoms lie up to 0.46 Å from its sites. A learned potential took the relaxation's first steps, and DFT finished it."]}, "run_times": {"this_property": ["r²SCAN+rVV10 single point, 4 runs (8 atoms): from 6 s (75 k-points) to 12 s (75 k-points, spin-polarised) on 4 vCPUs (AMD EPYC), summing to 37 s.", "r²SCAN+rVV10 relaxation (8 atoms, 5×5×5 k-mesh, 5 steps): 11 s on 4 vCPUs (AMD EPYC).", "r²SCAN+rVV10 single point with band energies, 2 runs (8 atoms, 147 k-points): 7 s (bands at 3 k-points) and 17 s (bands at 70 k-points) on 4 vCPUs (AMD EPYC).", "r²SCAN+rVV10+SOC single point with band energies, 2 runs (8 atoms, 75 k-points): 14 s (bands at 8 k-points) and 35 s (with a search for the band edges over many further k-points) on 16 vCPUs (Intel Xeon).", "The learned potential PET-MAD, first guess at the structure, which DFT may not use (8 atoms): 16 s on 4 vCPUs (AMD EPYC).", "r²SCAN+rVV10 single point, 4 runs (8 atoms): from 9 s (75 k-points, spin-polarised) to 14 s (96 k-points) on 4 vCPUs (AMD EPYC), summing to 42 s.", "r²SCAN+rVV10 relaxation (8 atoms, 75 k-points, 6 steps): 10 s on 4 vCPUs (AMD EPYC).", "r²SCAN+rVV10 relaxation (96 atoms, 2×2×2 k-mesh, 4 steps): 1.9 min on 16 vCPUs (AMD EPYC).", "r²SCAN+rVV10 single point with band energies, 4 runs (8 atoms): from 6 s (12 k-points, bands at 3 k-points) to 12 s (75 k-points, bands at 61 k-points) on 4 vCPUs (AMD EPYC), summing to 34 s.", "r²SCAN+rVV10 single point with band energies (96 atoms, 1 k-point, bands at 1 k-point): 25 s on 16 vCPUs (AMD EPYC).", "The learned potential PET-MAD, relaxations of the shaken end members, with the choice of their supercell (96 atoms): 2.3 min on 4 vCPUs (AMD EPYC).", "HSE06 single point with band energies, 4 runs (8 atoms, bands at 3 k-points): from 14 s to 22 s (both of those: 12 k-points) on 16 vCPUs (AMD EPYC), summing to 76 s.", "icet and the learned potential PET-MAD, search for a special quasirandom structure, and its relaxation to start DFT from (96 atoms): 76 s on 4 vCPUs (AMD EPYC).", "r²SCAN+rVV10+SOC single point with band energies, 2 runs (8 atoms, 12 k-points, bands at 3 k-points): 13 to 23 s each on 4 vCPUs (AMD EPYC).", "r²SCAN+rVV10+SOC single point with band energies (96 atoms, 1 k-point, bands at 1 k-point): 99 s on 16 vCPUs (AMD EPYC).", "HSE06 single point with unfolded bands (96 atoms, 1 k-point, bands at 1 k-point): 15 min on 32 vCPUs (AMD EPYC).", "Together these used 9.9 vCPU-hours.", "Of these, the runs added for a random alloy's supercell (methods run: r²SCAN+rVV10, a learned potential, HSE06, r²SCAN+rVV10+SOC) used 9.6 vCPU-hours.", "A calculation may also rest on runs that weren't added for it.", "Its runs, timed or not, include those on its pure end members."]}}